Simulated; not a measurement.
{"formula": "W3Mn8Al", "space_group": "P3m1", "property": "magnetic ground state among collinear orders", "method": {"name": "r²SCAN", "program": "dft", "known_error": "On metals of V to Ni other than oxides and halides in our tests, it told rightly whether a magnet has a net moment or is an antiferromagnet in 82 of 96, made strong magnets' net moments 14% too large on average, and gave moments to 13 of 22 that have no magnetic order. Its competing phases and elements may have used any of our builds. Put on one zero, their energies agreed within 0.13 meV per atom in nine of ten, but about one magnetic run in fifty ended in another state."}, "notes": ["The moments are spins alone, and a site's is that within a sphere whose radius is about 0.4 of its atom's shortest bond.", "A label such as W1 counts that element's sites, in the structure's order.", "The values with spin–orbit coupling rest on a further run, with no atom moved and the spins started along c. All the others leave it out.", "Plain r²SCAN's moments in the antiferromagnetic metals that we tested were about right where the measured ones are large, but 1 to 2 μB too high where those are about 2 μB or less. Plain r²SCAN also gives moments, small or large, to many metals that have no magnetic order."], "caution": "Some of these results are doubtful; see the notes after them.", "values": {"magnetic_order": "antiferromagnetic", "kind_of_order_is_decided_in_this_method": true, "net_moment_μB_per_formula_unit": 0.0, "site_moments_μB": {"W1": [0.07, -0.07], "W2": [0.1, -0.1], "W3": [0.04, -0.04], "Mn1": [2.34, -2.34], "Mn2": [2.58, -2.58], "Mn3": [2.48, -2.48, 2.32, -2.32], "Mn4": [2.62, -2.62, 2.55, -2.55]}, "with_spin_orbit": {"sizes_of_spin_moments_μB": {"Mn": {"from": 2.32, "to": 2.62}}}, "without_it_on_the_same_k_points": {"sizes_of_spin_moments_μB": {"Mn": {"from": 2.33, "to": 2.62}}}, "list_of_orders": [{"order": "the ground state's order (spins opposed in 2/3 of the Mn3–Mn3 pairs at 2.31 Å, 2/3 of the Mn4–Mn4 pairs at 2.33 Å, all of the Mn2–Mn4 pairs at 2.37 Å, all of the Mn2–Mn3 pairs at 2.40 Å and all of the Mn1–Mn4 pairs at 2.44 Å)", "energy_meV_per_magnetic_atom": -47}, {"order": "spins opposed in 2/3 of the Mn3–Mn3 pairs at 2.31 Å, 2/3 of the Mn4–Mn4 pairs at 2.33 Å, all of the Mn2–Mn4 pairs at 2.37 Å, none of the Mn2–Mn3 pairs at 2.40 Å and all of the Mn1–Mn4 pairs at 2.44 Å", "energy_meV_per_magnetic_atom": -24}, {"order": "spins opposed in 2/3 of the Mn3–Mn3 pairs at 2.31 Å, 2/3 of the Mn4–Mn4 pairs at 2.33 Å, 2/3 of the Mn2–Mn4 pairs at 2.37 Å, 2/3 of the Mn2–Mn3 pairs at 2.40 Å and 2/3 of the Mn1–Mn4 pairs at 2.44 Å", "energy_meV_per_magnetic_atom": -8.5}, {"order": "spins opposed in none of the Mn3–Mn3 pairs at 2.31 Å, none of the Mn4–Mn4 pairs at 2.33 Å, all of the Mn2–Mn4 pairs at 2.37 Å, all of the Mn2–Mn3 pairs at 2.40 Å and all of the Mn1–Mn4 pairs at 2.44 Å", "energy_meV_per_magnetic_atom": 0}]}, "structure": {"cell": {"a": 4.841, "c": 7.777}, "sites": [["W", "1a", 0, 0, 0], ["W", "1a", 0, 0, 0.3548], ["W", "1b", "1/3", "2/3", 0.4871], ["Mn", "1c", "2/3", "1/3", 0.4195], ["Mn", "1c", "2/3", "1/3", 0.9197], ["Mn", "3d", 0.4941, 0.5059, 0.1705], ["Mn", "3d", 0.8397, 0.1603, 0.6728], ["Al", "1b", "1/3", "2/3", 0.8545]], "relaxed_in": "r²SCAN", "starting_structure": "a calculated one, made by putting other elements into a structure from the Materials Project or the Crystallography Open Database and relaxing it with the learned potential PET-OMat"}, "ground_state": {"method": "r²SCAN", "program": "dft", "energy_above_hull_meV_per_atom": 126}, "notes_on_the_results": {"notes": ["By their coarse meshes of k-points, the list's energies can be several meV off.", "Spins are opposed in 2/3 of the Mn4–Mn4 pairs at 2.33 Å and in 2/3 of the Mn3–Mn3 pairs at 2.34 Å.", "This is the lowest state found from 58 collinear starts. The list's distances and energies, per Mn, are from rougher runs with fewer k-points, on the structure relaxed from parallel spins. With the two compared states relaxed and with the full k-points, this state lies 65 meV per Mn below the state that parallel spins led to. Some spins of a parallel start turned over by themselves, so there is no relaxed parallel state to compare with. The list leaves out further states, from −8.3 up.", "By our own fit to the orders' energies, the couplings compete. So a non-collinear order, which this search leaves out, may be lower.", "In its magnetic order, a distortion strains the crystal by up to 0.7% and shifts atoms by up to 0.07 Å, which is averaged out in the structure that is given."]}}